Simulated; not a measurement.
{"formula": "Nb4AlC3", "space_group": "P6_3/mmc", "property": "the elastic constants, and the bulk, shear and Young's moduli", "method": {"name": "small strains, starting from the crystal as relaxed in r²SCAN+D3", "program": "our DFT code", "run_in": "r²SCAN+D3", "as_run": ["Our DFT code strained the relaxed crystal, in r²SCAN+D3."], "in_general": "The cell is strained slightly along each independent direction, its atoms are relaxed, and the elastic constants are read from the stresses, in the ground state's own method and magnetic order. The moduli are Hill's means for a dense polycrystal at 0 K. They say how a perfect crystal gives at first, and nothing of when it yields or breaks. Our DFT code, VASP or ABINIT gives the forces and stresses, and our own scripts fit the constants to them. Outside our DFT code they also relax the atoms, and they correct VASP's stress for its cutoff."}, "notes": ["Our DFT code strained the relaxed crystal, in r²SCAN+D3."], "caution": "Some of these results are doubtful; see the notes after them.", "values": {"bulk_modulus_in_GPa": 233, "shear_modulus_in_GPa": 159, "Young's_modulus_in_GPa": 388}, "structure": {"cell": {"a": 3.13, "c": 24.163}, "sites": [["Nb", "4e", 0, 0, 0.1574], ["Nb", "4f", "1/3", "2/3", 0.0552], ["Al", "2c", "1/3", "2/3", 0.25], ["C", "2a", 0, 0, 0], ["C", "4f", "1/3", "2/3", 0.6085]], "relaxed_in": "r²SCAN+D3", "starting_structure": "a calculated one from the Materials Project"}, "notes_on_the_results": {"notes": ["Elastic constants in GPa (atoms relaxed under strains of about 2%, x along a and y in the plane of a and b): C₁₁ = 453, C₁₂ = 133, C₁₃ = 141, C₃₃ = 372, C₄₄ = 175.", "A polycrystal, by Hill's mean: bulk modulus 233 GPa, shear modulus 159 GPa, Young's modulus 388 GPa, Poisson's ratio 0.22.", "A strain moves atoms by up to 0.06 Å, so a constant may depend on the strain's size."]}, "run_times": {"this_calculation": ["Our DFT code, r²SCAN+D3 relaxation in a fixed cell for the elastic constants, 5 runs (16 atoms, 1,452 k-points): from 21 s (4 steps) to 2.7 min (6 steps) on 16 vCPUs (AMD EPYC), summing to 5.8 min.", "Our DFT code, r²SCAN+D3 single point for the elastic constants (16 atoms, 1,452 k-points): 5 s on 16 vCPUs (AMD EPYC).", "Together these used 94 vCPU-minutes."]}}